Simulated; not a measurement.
{"material": "amorphous SiO₂/largely crystalline HfO₂ with an oxide layer of 50% Bi and 50% Rb", "family": "dipole layers between amorphous silica and largely crystalline hafnia", "design": {"dopant": "Rb", "codopant": "Bi", "share": 50}, "added_cations_1e14_per_cm2": {"Bi": 3.63, "Rb": 3.63}, "method": "Learned potentials made this structure. NEP89 quenched the two films, and PET-MAD relaxed them, and then, with every mass set to 25 u, melted the middle of the stack at 5000 K, held it at 3200 K for 4.5 ps, cooled it to 1400 K in 9 ps and then to 100 K, and relaxed it. r²SCAN at 500 eV (PAW, Γ point, dipole correction) then relaxed it for up to 12 steps, towards 0.12 eV/Å. Atoms tagged 0 stayed where the potentials put them, and those tagged 2 moved as one body. The undoped stacks' and crystalline oxides' values were calculated beforehand in the DFT code, with the same PAW files. A threshold shift is the vacuum step of a blank, which is the same stack with a layer of HfO₂, less this stack's.", "check_against_measurements": "This method missed its check: for six elements, differences between mean shifts were 0.32 V off, where 0.25 was allowed and predicting no change gives 0.44. That supports a large change's direction, and not its size. The other quantities are unchecked. No measured shift was compared for Bi. No measured shift was compared for Rb.", "limits": "There is no silicon channel, gate metal or fixed charge, and the layer was put at the interface by hand. The potentials have no explicit long-range electrostatics. PET-MAD's energies favour large dipoles more than r²SCAN's do, so it probably exaggerates differences between layers. The slab's free faces can set its gap. The melt's height is fixed by an assumed volume for each oxide, which the added thickness mostly repeats.", "note": "This is one small glass. Its step scatters from glass to glass by 0.6 to 1.2 V, depending on the layer, so only the mean of many is a prediction. A state's shares are as the DFT code divides it among the atoms, and another division would give other shares.", "zero_of_the_shifts": "The blank only adds HfO₂ to HfO₂, which should shift nothing, yet its vacuum step lies 0.26 ± 0.05 V from that of the stack with no layer, for an unknown cause. So the zero of these shifts is unsure by about that much, and those from the blank were mostly more negative than the measured ones.", "threshold_shift_of_all_cells_V": {"mean": -1.422, "standard_error": 0.084, "cells": 125, "mean_from_the_stack_with_no_layer": -1.171}, "r2SCAN": {"vacuum_step_hafnia_less_silica_eV": 1.258, "slab_gap_eV": 2.507, "highest_filled_state_shares": {"O": 0.78, "Si": 0.0, "Hf": 0.05, "Rb": 0.0, "Bi": 0.17}, "lowest_empty_state_shares": {"O": 0.71, "Si": 0.27, "Hf": 0.0, "Rb": 0.02, "Bi": 0.0}, "threshold_shift_V": -2.609, "largest_force_left_eV_per_angstrom": 0.068, "dopants": {"Bi": {"effective_coordination_number": 4.43, "oxygen_bond_angstrom": 2.238, "share_of_its_oxygens_on_Si": 0.12, "share_of_its_oxygens_on_Hf": 0.88}, "Rb": {"effective_coordination_number": 5.32, "oxygen_bond_angstrom": 2.877, "share_of_its_oxygens_on_Si": 0.58, "share_of_its_oxygens_on_Hf": 0.46}}, "Si_O_Si_bridges": 46, "oxygens_on_one_Si": 4, "O_O_bonds": 0}, "structure_from_the_learned_potentials": {"cell_angstrom": [10.5, 10.5, 29.0], "elements": "O O O O Si O O Si O Si O Si O O O O O Si Si O O Si Si Si O Si O O O Si O O O Si Si O O O Si O Si O O Si O Si O O Si O O O O O Si O O O O O O Si O Si Si O O O Si O O Si O O Hf O O O O O Hf O Hf Hf O O O Hf Hf O Hf Hf O O Hf Hf O O O O O O O O O Hf O O Hf Hf O O O O O O O Hf O O O Hf Hf Hf O Hf Hf O O O Hf O O O Hf O O O Hf O Hf O Hf O O O O Rb O Rb Bi Rb Bi O O Bi O Bi Rb O", "tags": "1110101011001110101010100111111101010000011100000000000110011100111100011122121222121121222221111111221212212122121121211121112222122112211121221111111111111111", "positions_angstrom": [[2.384, 5.649, 11.503], [7.799, 8.313, 9.52], [9.644, 2.036, 11.888], [5.884, 2.443, 5.338], [0.617, 1.664, 11.291], [0.564, 1.267, 5.253], [7.108, 1.551, 12.043], [8.22, 1.629, 8.138], [8.669, 5.943, 9.282], [2.873, 5.968, 10.006], [4.979, 0.571, 7.104], [3.121, 4.092, 7.521], [6.708, 9.347, 11.778], [0.384, 9.057, 9.608], [1.161, 7.969, 11.897], [8.508, 2.124, 5.099], [9.245, 9.03, 11.658], [9.2, 8.319, 5.716], [1.552, 8.302, 8.811], [8.0, 7.351, 5.11], [5.628, 1.083, 9.544], [5.835, 0.018, 8.357], [7.841, 8.383, 11.158], [1.862, 1.843, 8.616], [3.276, 1.653, 5.47], [4.265, 8.021, 8.817], [8.279, 2.072, 9.672], [3.272, 4.769, 8.991], [10.235, 5.726, 11.48], [1.05, 6.338, 12.29], [8.11, 4.112, 11.262], [1.649, 6.754, 9.294], [7.012, 6.582, 7.387], [8.742, 5.613, 10.915], [3.934, 6.487, 6.008], [2.999, 8.976, 9.126], [9.583, 1.3, 7.335], [5.411, 6.386, 5.314], [4.66, 1.943, 6.288], [0.157, 7.94, 5.066], [6.974, 6.236, 5.785], [0.879, 0.095, 11.705], [3.119, 1.559, 9.6], [8.225, 2.438, 11.249], [1.915, 0.639, 7.524], [9.534, 1.0, 5.732], [1.792, 3.168, 7.653], [2.84, 7.321, 5.149], [8.152, 7.243, 8.347], [7.395, 0.229, 7.95], [2.162, 9.77, 5.263], [4.149, 7.168, 7.45], [7.429, 4.682, 5.467], [3.195, 5.057, 6.233], [1.643, 8.293, 5.646], [4.647, 0.47, 11.778], [4.253, 6.9, 10.012], [9.048, 9.944, 5.464], [7.467, 2.858, 7.38], [7.805, 6.79, 11.603], [4.601, 3.014, 11.204], [6.134, 0.249, 12.481], [4.41, 3.12, 7.377], [1.981, 0.748, 5.878], [4.442, 1.581, 10.556], [0.606, 1.814, 9.655], [5.524, 8.989, 8.698], [1.629, 2.694, 11.934], [7.337, 3.072, 5.772], [9.196, 7.953, 7.318], [1.437, 8.235, 7.243], [0.298, 9.161, 11.235], [5.733, 6.206, 18.114], [2.308, 2.831, 18.428], [2.31, 0.528, 23.506], [0.558, 6.926, 23.93], [7.18, 1.315, 16.574], [2.314, 9.774, 21.922], [2.247, 8.433, 18.274], [5.811, 9.782, 21.918], [9.309, 0.529, 23.504], [5.811, 7.255, 22.119], [9.497, 9.729, 19.78], [5.81, 0.531, 23.502], [9.703, 8.686, 18.097], [2.007, 3.675, 15.118], [5.81, 2.005, 22.112], [7.6, 2.308, 18.319], [7.562, 8.368, 22.402], [7.561, 4.486, 23.875], [5.81, 5.781, 23.507], [0.562, 3.114, 22.404], [4.062, 4.485, 23.878], [5.374, 9.026, 18.026], [9.233, 4.834, 19.675], [5.967, 10.344, 16.159], [3.948, 5.88, 19.876], [5.972, 3.565, 18.307], [0.653, 5.818, 19.458], [0.509, 3.398, 20.246], [0.561, 4.484, 23.875], [9.311, 7.25, 22.109], [7.528, 9.017, 20.116], [7.564, 6.928, 23.929], [7.694, 3.362, 20.223], [7.561, 3.118, 22.401], [2.311, 7.247, 22.116], [9.003, 0.94, 18.855], [4.059, 8.366, 22.406], [0.363, 2.064, 18.595], [7.561, 9.736, 23.877], [0.559, 9.734, 23.872], [9.353, 3.411, 18.098], [2.311, 1.997, 22.114], [0.562, 8.548, 20.385], [4.071, 8.522, 20.283], [4.059, 6.927, 23.934], [5.832, 4.947, 19.782], [9.312, 2.0, 22.114], [2.682, 5.524, 17.74], [3.766, 0.529, 19.628], [4.391, 2.198, 18.489], [4.06, 3.117, 22.404], [4.023, 7.338, 18.205], [4.129, 3.355, 20.223], [2.363, 4.581, 19.669], [2.31, 5.777, 23.507], [5.81, 4.533, 21.92], [4.06, 1.677, 23.93], [4.062, 9.735, 23.879], [2.289, 9.649, 19.841], [7.56, 1.678, 23.927], [9.308, 9.778, 21.919], [2.967, 1.304, 14.184], [5.576, 9.891, 19.819], [9.312, 4.527, 21.918], [0.56, 1.675, 23.933], [4.117, 3.203, 16.636], [2.603, 1.935, 16.036], [7.583, 5.956, 20.014], [9.31, 5.78, 23.501], [0.802, 1.408, 16.738], [0.562, 8.363, 22.401], [2.313, 4.526, 21.922], [3.881, 7.345, 16.226], [4.136, 0.725, 16.851], [6.139, 1.131, 19.097], [6.036, 4.454, 9.33], [1.075, 6.141, 13.827], [9.526, 10.186, 15.532], [3.212, 3.123, 13.161], [3.212, 8.926, 13.919], [3.576, 5.174, 15.848], [7.237, 8.868, 16.144], [5.964, 0.062, 14.064], [0.533, 7.015, 17.663], [9.071, 5.959, 17.823], [7.504, 7.549, 17.985], [9.857, 4.344, 15.211], [0.786, 0.478, 19.715]]}, "structure_after_r2SCAN": {"cell_angstrom": [10.5, 10.5, 29.0], "elements": "O O O O Si O O Si O Si O Si O O O O O Si Si O O Si Si Si O Si O O O Si O O O Si Si O O O Si O Si O O Si O Si O O Si O O O O O Si O O O O O O Si O Si Si O O O Si O O Si O O Hf O O O O O Hf O Hf Hf O O O Hf Hf O Hf Hf O O Hf Hf O O O O O O O O O Hf O O Hf Hf O O O O O O O Hf O O O Hf Hf Hf O Hf Hf O O O Hf O O O Hf O O O Hf O Hf O Hf O O O O Rb O Rb Bi Rb Bi O O Bi O Bi Rb O", "tags": "1110101011001110101010100111111101010000011100000000000110011100111100011122121222121121222221111111221212212122121121211121112222122112211121221111111111111111", "positions_angstrom": [[2.371, 5.7, 11.456], [7.807, 8.332, 9.483], [9.674, 2.12, 11.875], [5.884, 2.443, 5.338], [0.661, 1.755, 11.32], [0.564, 1.267, 5.253], [7.13, 1.629, 11.964], [8.22, 1.629, 8.138], [8.684, 5.957, 9.261], [2.87, 6.009, 9.973], [4.979, 0.571, 7.104], [3.121, 4.092, 7.521], [6.734, 9.418, 11.657], [0.422, 9.164, 9.572], [1.209, 8.051, 11.827], [8.508, 2.124, 5.099], [9.275, 9.075, 11.59], [9.2, 8.319, 5.716], [1.569, 8.359, 8.807], [8.0, 7.351, 5.11], [5.644, 1.104, 9.509], [5.835, 0.018, 8.357], [7.867, 8.427, 11.12], [1.862, 1.843, 8.616], [3.276, 1.653, 5.47], [4.277, 8.036, 8.808], [8.326, 2.114, 9.647], [3.265, 4.798, 8.969], [10.258, 5.82, 11.439], [1.069, 6.443, 12.25], [8.135, 4.172, 11.226], [1.657, 6.808, 9.269], [7.012, 6.582, 7.387], [8.762, 5.669, 10.905], [3.934, 6.487, 6.008], [3.028, 9.013, 9.097], [9.583, 1.3, 7.335], [5.411, 6.386, 5.314], [4.66, 1.943, 6.288], [0.157, 7.94, 5.066], [6.974, 6.236, 5.785], [0.892, 0.172, 11.714], [3.133, 1.565, 9.585], [8.265, 2.505, 11.222], [1.915, 0.639, 7.524], [9.534, 1.0, 5.732], [1.792, 3.168, 7.653], [2.84, 7.321, 5.149], [8.152, 7.243, 8.347], [7.395, 0.229, 7.95], [2.162, 9.77, 5.263], [4.149, 7.168, 7.45], [7.429, 4.682, 5.467], [3.195, 5.057, 6.233], [1.643, 8.293, 5.646], [4.702, 0.504, 11.733], [4.261, 6.918, 9.994], [9.048, 9.944, 5.464], [7.467, 2.858, 7.38], [7.808, 6.84, 11.566], [4.68, 3.075, 11.068], [6.204, 0.309, 12.41], [4.41, 3.12, 7.377], [1.981, 0.748, 5.878], [4.471, 1.607, 10.532], [0.634, 1.863, 9.67], [5.543, 8.982, 8.661], [1.658, 2.762, 11.998], [7.337, 3.072, 5.772], [9.196, 7.953, 7.318], [1.437, 8.235, 7.243], [0.329, 9.247, 11.208], [6.561, 6.37, 17.773], [3.14, 3.004, 18.123], [3.18, 0.719, 23.207], [1.427, 7.117, 23.631], [7.945, 1.48, 16.266], [3.183, 9.965, 21.622], [3.087, 8.616, 17.998], [6.681, 9.973, 21.619], [10.179, 0.72, 23.205], [6.68, 7.446, 21.82], [10.356, 9.89, 19.48], [6.68, 0.722, 23.203], [10.554, 8.85, 17.781], [2.767, 4.097, 15.1], [6.68, 2.196, 21.813], [8.438, 2.465, 18.015], [8.431, 8.559, 22.103], [8.431, 4.677, 23.576], [6.68, 5.972, 23.208], [1.432, 3.305, 22.105], [4.931, 4.676, 23.579], [6.205, 9.224, 17.734], [10.08, 5.017, 19.394], [6.688, 10.469, 16.003], [4.819, 6.078, 19.635], [6.843, 3.737, 18.026], [1.507, 6.007, 19.15], [1.369, 3.6, 19.946], [1.43, 4.675, 23.576], [10.181, 7.441, 21.81], [8.392, 9.194, 19.806], [8.433, 7.119, 23.63], [8.555, 3.536, 19.926], [8.431, 3.309, 22.102], [3.18, 7.438, 21.816], [9.849, 1.098, 18.542], [4.929, 8.557, 22.106], [1.177, 2.251, 18.345], [8.43, 9.927, 23.578], [1.429, 9.924, 23.573], [10.172, 3.586, 17.828], [3.18, 2.188, 21.815], [1.428, 8.733, 20.081], [4.933, 8.7, 19.967], [4.928, 7.118, 23.635], [6.689, 5.125, 19.49], [10.181, 2.191, 21.815], [3.591, 5.722, 17.5], [4.646, 0.718, 19.392], [5.243, 2.372, 18.232], [4.93, 3.308, 22.104], [4.862, 7.517, 17.989], [4.981, 3.553, 19.915], [3.22, 4.772, 19.388], [3.18, 5.968, 23.208], [6.68, 4.724, 21.621], [4.93, 1.868, 23.631], [4.932, 9.926, 23.58], [3.144, 9.851, 19.556], [8.429, 1.87, 23.628], [10.178, 9.968, 21.62], [3.513, 1.722, 13.963], [6.443, 10.07, 19.552], [10.181, 4.718, 21.618], [1.43, 1.866, 23.634], [4.996, 3.399, 16.395], [3.366, 2.25, 15.882], [8.432, 6.143, 19.697], [10.18, 5.971, 23.202], [1.547, 1.65, 16.464], [1.431, 8.554, 22.102], [3.182, 4.717, 21.623], [4.647, 7.556, 15.98], [4.807, 0.918, 16.605], [6.988, 1.28, 18.768], [6.067, 4.502, 9.316], [1.123, 6.238, 13.774], [10.246, 10.44, 15.324], [3.359, 3.532, 12.979], [3.493, 9.291, 14.217], [4.573, 5.386, 15.643], [8.005, 9.059, 15.776], [6.177, 0.092, 13.977], [1.398, 7.181, 17.35], [9.934, 6.119, 17.506], [8.374, 7.702, 17.64], [10.405, 4.298, 15.151], [1.635, 0.656, 19.416]]}, "run_times": ["melt and quench of 2 cells with the learned potential PET-MAD, 64 runs (160 atoms): 1,852 to 6,949 s each on 4 vCPUs (AMD EPYC, Intel Xeon).", "r²SCAN relaxation, 125 runs (160 atoms): 99 to 931 s each on 16 vCPUs (AMD EPYC, Intel Xeon).", "HSE06 single point, 3 runs (160 atoms): 389 to 431 s each on 16 vCPUs (AMD EPYC)."]}